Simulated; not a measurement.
{"formula": "YZrFe8B2", "space_group": "P6/mmm", "property": "magnetic ground state among collinear orders", "method": {"name": "r²SCAN", "program": "dft", "known_error": "On metals of V to Ni other than oxides and halides in our tests, it told rightly whether a magnet has a net moment or is an antiferromagnet in 82 of 96, made strong magnets' net moments 14% too large on average, and gave moments to 13 of 22 that have no magnetic order. Its competing phases and elements may have used any of our builds. Put on one zero, their energies agreed within 0.13 meV per atom in nine of ten, but about one magnetic run in fifty ended in another state."}, "notes": ["The moments are spins alone, and a site's is that within a sphere whose radius is about 0.4 of its atom's shortest bond.", "A label such as Fe1 counts that element's sites, in the structure's order.", "Moments that are too large can reverse the polarisation's sign, as they do in iron.", "r²SCAN puts the magnetic metals Cr, Fe and Co too low in energy beside many of their compounds, so one that has been made can seem unstable, most of all where that element is among its competing phases.", "In our tests r²SCAN made most magnetic metals' net moments too large, a few by over half. A weak moment can be several times too large, and even a large one may not be real."], "caution": "Some of these results are doubtful; see the notes after them.", "structure": {"cell": {"a": 4.998, "c": 7.045}, "sites": [["Y", "1a", 0, 0, 0], ["Zr", "1b", 0, 0, 0.5], ["Fe", "2c", "1/3", "2/3", 0], ["Fe", "6i", 0.5, 0, 0.2865], ["B", "2d", "1/3", "2/3", 0.5]], "relaxed_in": "r²SCAN", "starting_structure": "a calculated one, made by putting other elements into a structure from the Materials Project or the Crystallography Open Database and relaxing it with the learned potential PET-OMat"}, "values": {"magnetic_order": "ferrimagnetic", "kind_of_order_is_decided_in_this_method": true, "net_moment_μB_per_formula_unit": 16.31, "magnetisation_T": 1.25, "site_moments_μB": {"Y": -0.26, "Zr": -0.58, "Fe1": 2.77, "Fe2": 2.2, "B": -0.16}, "spin_polarisation_at_fermi_level_percent": -12, "list_of_orders": [{"order": "parallel spins on Fe1 and Fe2 with Zr opposed", "energy_meV_per_magnetic_atom": 0}, {"order": "spins opposed in none of the Fe1–Fe2 pairs at 2.48 Å, all of the Fe2–Fe2 pairs at 3.01 Å and none at 4.04 Å", "energy_meV_per_magnetic_atom": 12.4}, {"order": "spins opposed in half of the Fe1–Fe2 pairs at 2.48 Å, half of the Fe2–Fe2 pairs at 3.01 Å and all at 4.04 Å", "energy_meV_per_magnetic_atom": 140}, {"order": "spins opposed in all of the Fe1–Fe2 pairs at 2.48 Å, all of the Fe2–Fe2 pairs at 3.01 Å and none at 4.04 Å", "energy_meV_per_magnetic_atom": 250}]}, "ground_state": {"method": "r²SCAN", "program": "dft", "energy_above_hull_meV_per_atom": 104}, "notes_on_the_results": {"notes": ["By their coarse meshes of k-points, the list's energies can be several meV off.", "The polarisation is averaged over about 0.1 eV, and is negative since it favours the minority spin.", "This is the lowest state found from 19 collinear starts. The list's distances and energies, per Fe, are from rougher runs with fewer k-points, on the structure relaxed from parallel spins. With the two compared states relaxed and with the full k-points, the best other state whose large spins aren't parallel lies 12.6 meV per Fe higher. The list leaves out further states, from +153 up."]}}